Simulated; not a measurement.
{"material": "amorphous La₀.₉Si₀.₁O₁.₅₅ on GaN", "family": "amorphous insulators on GaN and silicon carbide", "design": {"channel": "GaN", "host": "La", "guest": "Si", "share": 0.1, "nitrogen": 0}, "what": "one periodic stack of amorphous La₀.₉Si₀.₁O₁.₅₅ and GaN(0001), with two interfaces", "formula": "Ga120La34H18N120O68Si4", "method": "Quenched from the melt with the learned potential PET-MAD, and partly relaxed in r²SCAN with the channel's inner planes held. The barriers use this stack's line-up, HSE06 edges for the channel, and dielectric-dependent PBE0 edges for the vibrating glass. The channel is two mirrored halves, whose backs are capped with hydrogen and face each other across a gap.", "check_against_measurements": {"summary": "Barriers for holes were compared with 18 photoemission values from three groups, mostly of simple oxides on GaN. A change of insulator within one group's values was 0.63 eV off, against 1.03 eV for predicting no change, but among the metal oxides alone it was hardly better than predicting no change. Barriers for electrons failed the same check (1.6 eV off, no better than no change), and oxynitrides, the interface's own dipole and the other properties are unchecked.", "properties": {"barrier for holes": {"bar": "missed, with an error in a change of 0.63 eV, where 0.5 was allowed and predicting no change gives 1.03", "least_change_taken_as_resolved": "0.65 eV"}}, "failed": {"barrier for electrons": "an error in a change of 1.63 eV, against a bar of 0.50 and 1.60 for predicting no change"}}, "known_limit": "Against 12 measured cases on GaN and SiC, ten of this method's conduction edges were within about 0.8 eV, as often high as low. MgO's was about 3 eV too low, and that of an oxide of Al and Ti 1.5 eV too high. So a change in the barrier for electrons between insulators was no better than predicting none.", "caveats": ["By our own rule, a cell is partly crystallised if its cations' strongest Bragg peak is over half a perfect crystal's. Glassy ones have 0.15 to 0.4 of it, and some lie between.", "The hybrid's gaps of these glasses can miss those of real films by about 2 eV either way. Silica's is 9.9 eV against a measured 8.9 (Afanas'ev and Stesmans, 2000), and MgO's barriers on GaN are 2.3 eV for holes and 0.1 for electrons, against a measured 1.2 and 2.8 (Supardan and colleagues, 2019)."], "against_photoemission": "This very pair wasn't compared. In the check's La₂O₃ on GaN, the barrier for holes is 0.97 eV below one group's measured value. This design may miss by another amount.", "quench_ps": 13.8, "partly_crystallised": false, "strongest_bragg_peak_of_the_cations": 0.451, "barriers_ev": {"electrons": 2.132, "holes": 0.15}, "r2scan_gap_at_one_k_point_ev": 2.241, "largest_force_left_ev_angstrom": 0.391, "structure_from_learned_potential": {"lattice_angstrom": [[9.567, 5.524, 0.0], [-9.567, 5.524, 0.0], [0.0, 0.0, 47.173]], "sites_fractional": [["Ga", 0.0069, 0.504, 0.5949], ["Ga", 0.1723, 0.8352, 0.5936], ["Ga", 0.9996, 0.0021, 0.5955], ["Ga", 0.1771, 0.3414, 0.598], ["Ga", 0.3358, 0.6706, 0.5918], ["Ga", 0.3392, 0.1691, 0.5952], ["Ga", 0.505, 0.4981, 0.5908], ["Ga", 0.6616, 0.8278, 0.5963], ["Ga", 0.5042, 0.999, 0.5967], ["Ga", 0.6685, 0.3318, 0.5948], ["Ga", 0.8358, 0.667, 0.5857], ["Ga", 0.8373, 0.1688, 0.5961], ["N", 0.1671, 0.668, 0.5796], ["N", 0.3374, 0.0022, 0.582], ["N", 0.1705, 0.1698, 0.583], ["N", 0.3391, 0.5034, 0.5809], ["N", 0.5025, 0.8352, 0.5804], ["N", 0.5039, 0.3306, 0.5796], ["N", 0.67, 0.6683, 0.5798], ["N", 0.8306, 0.9973, 0.5823], ["N", 0.6697, 0.1675, 0.5819], ["N", 0.8368, 0.4988, 0.5816], ["N", 0.004, 0.8355, 0.5813], ["N", 0.0074, 0.3371, 0.5828], ["Ga", 0.1664, 0.6666, 0.5388], ["Ga", 0.3351, 0.0011, 0.5401], ["Ga", 0.1677, 0.168, 0.5406], ["Ga", 0.3325, 0.4995, 0.5393], ["Ga", 0.5008, 0.8345, 0.5394], ["Ga", 0.5002, 0.3318, 0.5388], ["Ga", 0.6652, 0.6678, 0.538], ["Ga", 0.8325, 0.9996, 0.5405], ["Ga", 0.6669, 0.1659, 0.5402], ["Ga", 0.8336, 0.497, 0.5387], ["Ga", 0.003, 0.8364, 0.5386], ["Ga", 0.0013, 0.3332, 0.5405], ["N", 0.0, 0.5, 0.5262], ["N", 0.1667, 0.8333, 0.5262], ["N", 0.0, 0.0, 0.5262], ["N", 0.1667, 0.3333, 0.5262], ["N", 0.3333, 0.6667, 0.5262], ["N", 0.3333, 0.1667, 0.5262], ["N", 0.5, 0.5, 0.5262], ["N", 0.6667, 0.8333, 0.5262], ["N", 0.5, 0.0, 0.5262], ["N", 0.6667, 0.3333, 0.5262], ["N", 0.8333, 0.6667, 0.5262], ["N", 0.8333, 0.1667, 0.5262], ["Ga", 0.0, 0.5, 0.4847], ["Ga", 0.1667, 0.8333, 0.4847], ["Ga", 0.0, 0.0, 0.4847], ["Ga", 0.1667, 0.3333, 0.4847], ["Ga", 0.3333, 0.6667, 0.4847], ["Ga", 0.3333, 0.1667, 0.4847], ["Ga", 0.5, 0.5, 0.4847], ["Ga", 0.6667, 0.8333, 0.4847], ["Ga", 0.5, 0.0, 0.4847], ["Ga", 0.6667, 0.3333, 0.4847], ["Ga", 0.8333, 0.6667, 0.4847], ["Ga", 0.8333, 0.1667, 0.4847], ["N", 0.1667, 0.6667, 0.4711], ["N", 0.3333, 1.0, 0.4711], ["N", 0.1667, 0.1667, 0.4711], ["N", 0.3333, 0.5, 0.4711], ["N", 0.5, 0.8333, 0.4711], ["N", 0.5, 0.3333, 0.4711], ["N", 0.6667, 0.6667, 0.4711], ["N", 0.8333, 1.0, 0.4711], ["N", 0.6667, 0.1667, 0.4711], ["N", 0.8333, 0.5, 0.4711], ["N", 0.0, 0.8333, 0.4711], ["N", 1.0, 0.3333, 0.4711], ["Ga", 0.1667, 0.6667, 0.4296], ["Ga", 0.3333, 1.0, 0.4296], ["Ga", 0.1667, 0.1667, 0.4296], ["Ga", 0.3333, 0.5, 0.4296], ["Ga", 0.5, 0.8333, 0.4296], ["Ga", 0.5, 0.3333, 0.4296], ["Ga", 0.6667, 0.6667, 0.4296], ["Ga", 0.8333, 1.0, 0.4296], ["Ga", 0.6667, 0.1667, 0.4296], ["Ga", 0.8333, 0.5, 0.4296], ["Ga", 0.0, 0.8333, 0.4296], ["Ga", 1.0, 0.3333, 0.4296], ["N", 0.0, 0.5, 0.416], ["N", 0.1667, 0.8333, 0.416], ["N", 0.0, 0.0, 0.416], ["N", 0.1667, 0.3333, 0.416], ["N", 0.3333, 0.6667, 0.416], ["N", 0.3333, 0.1667, 0.416], ["N", 0.5, 0.5, 0.416], ["N", 0.6667, 0.8333, 0.416], ["N", 0.5, 0.0, 0.416], ["N", 0.6667, 0.3333, 0.416], ["N", 0.8333, 0.6667, 0.416], ["N", 0.8333, 0.1667, 0.416], ["Ga", 0.0, 0.5, 0.3746], ["Ga", 0.1667, 0.8333, 0.3746], ["Ga", 0.0, 0.0, 0.3746], ["Ga", 0.1667, 0.3333, 0.3746], ["Ga", 0.3333, 0.6667, 0.3746], ["Ga", 0.3333, 0.1667, 0.3746], ["Ga", 0.5, 0.5, 0.3746], ["Ga", 0.6667, 0.8333, 0.3746], ["Ga", 0.5, 0.0, 0.3746], ["Ga", 0.6667, 0.3333, 0.3746], ["Ga", 0.8333, 0.6667, 0.3746], ["Ga", 0.8333, 0.1667, 0.3746], ["N", 0.1667, 0.6667, 0.361], ["N", 0.3333, 1.0, 0.361], ["N", 0.1667, 0.1667, 0.361], ["N", 0.3333, 0.5, 0.361], ["N", 0.5, 0.8333, 0.361], ["N", 0.5, 0.3333, 0.361], ["N", 0.6667, 0.6667, 0.361], ["N", 0.8333, 1.0, 0.361], ["N", 0.6667, 0.1667, 0.361], ["N", 0.8333, 0.5, 0.361], ["N", 0.0, 0.8333, 0.361], ["N", 1.0, 0.3333, 0.361], ["H", 0.3333, 1.0, 0.3394], ["H", 0.1667, 0.1667, 0.3394], ["H", 0.3333, 0.5, 0.3394], ["H", 0.5, 0.8333, 0.3394], ["H", 0.6667, 0.6667, 0.3394], ["H", 0.6667, 0.1667, 0.3394], ["H", 0.8333, 0.5, 0.3394], ["H", 0.0, 0.8333, 0.3394], ["H", 1.0, 0.3333, 0.3394], ["Ga", 0.9801, 0.4825, 0.9997], ["Ga", 0.1561, 0.8181, 0.9982], ["Ga", 0.0071, 0.0027, 0.9979], ["Ga", 0.1616, 0.3316, 0.9986], ["Ga", 0.3283, 0.6647, 0.9989], ["Ga", 0.3437, 0.1651, 0.999], ["Ga", 0.4959, 0.5042, 0.9983], ["Ga", 0.6723, 0.8538, 0.0012], ["Ga", 0.5054, 0.9978, 0.0062], ["Ga", 0.6672, 0.3368, 0.0107], ["Ga", 0.8266, 0.6667, 0.9983], ["Ga", 0.8217, 0.151, 0.0012], ["N", 0.1551, 0.6529, 0.0126], ["N", 0.3309, 0.9903, 0.0124], ["N", 0.1757, 0.1685, 0.0117], ["N", 0.3285, 0.4986, 0.0129], ["N", 0.4959, 0.8281, 0.015], ["N", 0.4996, 0.3378, 0.0143], ["N", 0.6628, 0.6752, 0.0117], ["N", 0.8454, 0.0009, 0.0156], ["N", 0.6658, 0.1685, 0.0157], ["N", 0.8304, 0.5056, 0.0157], ["N", 0.9979, 0.8313, 0.0122], ["N", 0.9903, 0.3209, 0.0136], ["Ga", 0.1656, 0.6651, 0.0543], ["Ga", 0.3309, 0.9983, 0.0551], ["Ga", 0.1669, 0.1669, 0.054], ["Ga", 0.3324, 0.4997, 0.0544], ["Ga", 0.4991, 0.8303, 0.0564], ["Ga", 0.4968, 0.3341, 0.0562], ["Ga", 0.6664, 0.6676, 0.0541], ["Ga", 0.8357, 0.9998, 0.0561], ["Ga", 0.6679, 0.1659, 0.0578], ["Ga", 0.8367, 0.5042, 0.0568], ["Ga", 0.9997, 0.8336, 0.0541], ["Ga", 0.9998, 0.3321, 0.0549], ["N", 0.0, 0.5, 0.0686], ["N", 0.1667, 0.8333, 0.0686], ["N", 0.0, 0.0, 0.0686], ["N", 0.1667, 0.3333, 0.0686], ["N", 0.3333, 0.6667, 0.0686], ["N", 0.3333, 0.1667, 0.0686], ["N", 0.5, 0.5, 0.0686], ["N", 0.6667, 0.8333, 0.0686], ["N", 0.5, 0.0, 0.0686], ["N", 0.6667, 0.3333, 0.0686], ["N", 0.8333, 0.6667, 0.0686], ["N", 0.8333, 0.1667, 0.0686], ["Ga", 0.0, 0.5, 0.1101], ["Ga", 0.1667, 0.8333, 0.1101], ["Ga", 0.0, 0.0, 0.1101], ["Ga", 0.1667, 0.3333, 0.1101], ["Ga", 0.3333, 0.6667, 0.1101], ["Ga", 0.3333, 0.1667, 0.1101], ["Ga", 0.5, 0.5, 0.1101], ["Ga", 0.6667, 0.8333, 0.1101], ["Ga", 0.5, 0.0, 0.1101], ["Ga", 0.6667, 0.3333, 0.1101], ["Ga", 0.8333, 0.6667, 0.1101], ["Ga", 0.8333, 0.1667, 0.1101], ["N", 0.1667, 0.6667, 0.1237], ["N", 0.3333, 1.0, 0.1237], ["N", 0.1667, 0.1667, 0.1237], ["N", 0.3333, 0.5, 0.1237], ["N", 0.5, 0.8333, 0.1237], ["N", 0.5, 0.3333, 0.1237], ["N", 0.6667, 0.6667, 0.1237], ["N", 0.8333, 1.0, 0.1237], ["N", 0.6667, 0.1667, 0.1237], ["N", 0.8333, 0.5, 0.1237], ["N", 0.0, 0.8333, 0.1237], ["N", 1.0, 0.3333, 0.1237], ["Ga", 0.1667, 0.6667, 0.1652], ["Ga", 0.3333, 1.0, 0.1652], ["Ga", 0.1667, 0.1667, 0.1652], ["Ga", 0.3333, 0.5, 0.1652], ["Ga", 0.5, 0.8333, 0.1652], ["Ga", 0.5, 0.3333, 0.1652], ["Ga", 0.6667, 0.6667, 0.1652], ["Ga", 0.8333, 1.0, 0.1652], ["Ga", 0.6667, 0.1667, 0.1652], ["Ga", 0.8333, 0.5, 0.1652], ["Ga", 0.0, 0.8333, 0.1652], ["Ga", 1.0, 0.3333, 0.1652], ["N", 0.0, 0.5, 0.1787], ["N", 0.1667, 0.8333, 0.1787], ["N", 0.0, 0.0, 0.1787], ["N", 0.1667, 0.3333, 0.1787], ["N", 0.3333, 0.6667, 0.1787], ["N", 0.3333, 0.1667, 0.1787], ["N", 0.5, 0.5, 0.1787], ["N", 0.6667, 0.8333, 0.1787], ["N", 0.5, 0.0, 0.1787], ["N", 0.6667, 0.3333, 0.1787], ["N", 0.8333, 0.6667, 0.1787], ["N", 0.8333, 0.1667, 0.1787], ["Ga", 0.0, 0.5, 0.2202], ["Ga", 0.1667, 0.8333, 0.2202], ["Ga", 0.0, 0.0, 0.2202], ["Ga", 0.1667, 0.3333, 0.2202], ["Ga", 0.3333, 0.6667, 0.2202], ["Ga", 0.3333, 0.1667, 0.2202], ["Ga", 0.5, 0.5, 0.2202], ["Ga", 0.6667, 0.8333, 0.2202], ["Ga", 0.5, 0.0, 0.2202], ["Ga", 0.6667, 0.3333, 0.2202], ["Ga", 0.8333, 0.6667, 0.2202], ["Ga", 0.8333, 0.1667, 0.2202], ["N", 0.1667, 0.6667, 0.2338], ["N", 0.3333, 1.0, 0.2338], ["N", 0.1667, 0.1667, 0.2338], ["N", 0.3333, 0.5, 0.2338], ["N", 0.5, 0.8333, 0.2338], ["N", 0.5, 0.3333, 0.2338], ["N", 0.6667, 0.6667, 0.2338], ["N", 0.8333, 1.0, 0.2338], ["N", 0.6667, 0.1667, 0.2338], ["N", 0.8333, 0.5, 0.2338], ["N", 0.0, 0.8333, 0.2338], ["N", 1.0, 0.3333, 0.2338], ["H", 0.3333, 1.0, 0.2554], ["H", 0.1667, 0.1667, 0.2554], ["H", 0.3333, 0.5, 0.2554], ["H", 0.5, 0.8333, 0.2554], ["H", 0.6667, 0.6667, 0.2554], ["H", 0.6667, 0.1667, 0.2554], ["H", 0.8333, 0.5, 0.2554], ["H", 0.0, 0.8333, 0.2554], ["H", 1.0, 0.3333, 0.2554], ["O", 0.4112, 0.1292, 0.7208], ["O", 0.6896, 0.0053, 0.9739], ["La", 0.6173, 0.9063, 0.7976], ["La", 0.02, 0.2548, 0.7344], ["O", 0.9586, 0.9809, 0.7478], ["La", 0.2, 0.504, 0.796], ["O", 0.7674, 0.8493, 0.9202], ["O", 0.5906, 0.7531, 0.7592], ["O", 0.1326, 0.4984, 0.747], ["O", 0.8191, 0.8724, 0.6828], ["O", 0.7463, 0.8004, 0.816], ["Si", 0.5209, 0.3459, 0.6453], ["O", 0.3669, 0.7355, 0.7903], ["O", 0.9949, 0.9859, 0.6338], ["La", 0.624, 0.1472, 0.7289], ["O", 0.9084, 0.4192, 0.9643], ["O", 0.5014, 0.3743, 0.6778], ["O", 0.5605, 0.8503, 0.846], ["O", 0.5274, 0.4811, 0.6291], ["O", 0.1608, 0.9842, 0.6803], ["La", 0.3657, 0.7049, 0.7343], ["La", 0.9649, 0.8157, 0.9304], ["O", 0.5379, 0.3406, 0.7779], ["La", 0.9661, 0.9224, 0.7963], ["La", 0.3687, 0.9465, 0.9384], ["O", 0.4647, 0.8639, 0.9058], ["O", 0.8375, 0.3659, 0.7199], ["O", 0.2035, 0.6953, 0.6789], ["La", 0.9355, 0.5997, 0.8495], ["O", 0.4123, 0.2079, 0.84], ["La", 0.2485, 0.2254, 0.9324], ["O", 0.6666, 0.2072, 0.9141], ["O", 0.3024, 0.6626, 0.6307], ["O", 0.5558, 0.6428, 0.8823], ["O", 0.2172, 0.3666, 0.6365], ["La", 0.4293, 0.5797, 0.6589], ["La", 0.6457, 0.284, 0.8121], ["O", 0.5113, 0.9112, 0.7074], ["O", 0.7882, 0.0529, 0.8802], ["O", 0.3098, 0.878, 0.8545], ["La", 0.1157, 0.1712, 0.6655], ["O", 0.5069, 0.9824, 0.635], ["La", 0.6026, 0.5806, 0.7911], ["La", 0.2802, 0.885, 0.8009], ["O", 0.0085, 0.017, 0.9588], ["O", 0.7899, 0.1341, 0.7654], ["La", 0.1641, 0.9739, 0.7309], ["Si", 0.886, 0.225, 0.7925], ["La", 0.5096, 0.68, 0.9291], ["La", 0.5587, 0.0307, 0.8674], ["La", 0.7545, 0.8332, 0.867], ["O", 0.7617, 0.298, 0.8614], ["La", 0.7036, 0.9831, 0.6631], ["La", 0.8539, 0.3437, 0.6696], ["La", 0.9611, 0.7986, 0.6639], ["O", 0.1489, 0.8027, 0.9592], ["La", 0.6418, 0.4001, 0.9416], ["O", 0.4925, 0.4886, 0.9598], ["La", 0.9945, 0.2315, 0.86], ["O", 0.6435, 0.1612, 0.6814], ["O", 0.9401, 0.1999, 0.6887], ["O", 0.3434, 0.6965, 0.9605], ["O", 0.0235, 0.5433, 0.635], ["O", 0.3512, 0.4365, 0.7699], ["O", 0.3841, 0.1963, 0.6347], ["O", 0.4381, 0.5734, 0.7064], ["O", 0.1745, 0.8157, 0.6332], ["O", 0.941, 0.3325, 0.9031], ["O", 0.8071, 0.6583, 0.7659], ["La", 0.1129, 0.508, 0.9364], ["O", 0.4647, 0.3377, 0.9096], ["O", 0.1115, 0.5296, 0.8433], ["O", 0.225, 0.9965, 0.9135], ["O", 0.3598, 0.4693, 0.8321], ["O", 0.0811, 0.0914, 0.8351], ["O", 0.8109, 0.4829, 0.9019], ["O", 0.4038, 0.168, 0.9622], ["O", 0.6985, 0.5071, 0.833], ["O", 0.0693, 0.1513, 0.8992], ["O", 0.1918, 0.7918, 0.7516], ["Si", 0.1767, 0.6759, 0.6456], ["O", 0.8947, 0.3773, 0.7939], ["La", 0.4247, 0.3619, 0.7271], ["La", 0.179, 0.9883, 0.8649], ["O", 0.8055, 0.6356, 0.9602], ["O", 0.0449, 0.2497, 0.7888], ["O", 0.8164, 0.1313, 0.8205], ["O", 0.1451, 0.3395, 0.9598], ["La", 0.504, 0.4249, 0.8651], ["La", 0.7715, 0.7891, 0.7281], ["La", 0.2916, 0.2498, 0.803], ["O", 0.1983, 0.2269, 0.7151], ["O", 0.9485, 0.7337, 0.711], ["O", 0.2103, 0.0396, 0.7807], ["O", 0.6195, 0.7796, 0.6338], ["La", 0.3453, 0.6631, 0.8631], ["O", 0.9586, 0.7915, 0.8791], ["Si", 0.7939, 0.3293, 0.8952], ["O", 0.8447, 0.1796, 0.6346], ["La", 0.388, 0.0022, 0.672], ["La", 0.9626, 0.5826, 0.7447], ["La", 0.8533, 0.0837, 0.928], ["O", 0.5196, 0.0463, 0.8076], ["O", 0.0509, 0.7939, 0.8203], ["O", 0.287, 0.5386, 0.9059], ["O", 0.6658, 0.3516, 0.6347]]}, "structure_after_r2scan": {"lattice_angstrom": [[9.567, 5.524, 0.0], [-9.567, 5.524, 0.0], [0.0, 0.0, 47.173]], "sites_fractional": [["Ga", 0.0038, 0.5018, 0.5947], ["Ga", 0.1694, 0.8342, 0.5942], ["Ga", 0.9988, 0.001, 0.5948], ["Ga", 0.174, 0.3393, 0.5986], ["Ga", 0.3332, 0.6707, 0.5928], ["Ga", 0.337, 0.1688, 0.5957], ["Ga", 0.5028, 0.4981, 0.5912], ["Ga", 0.6601, 0.8283, 0.5975], ["Ga", 0.5018, 0.9994, 0.5972], ["Ga", 0.6661, 0.3315, 0.5948], ["Ga", 0.8344, 0.6666, 0.5863], ["Ga", 0.8349, 0.1674, 0.5972], ["N", 0.1652, 0.6674, 0.5797], ["N", 0.3346, 0.0015, 0.5821], ["N", 0.17, 0.1701, 0.5825], ["N", 0.3368, 0.5036, 0.5812], ["N", 0.5002, 0.8347, 0.5808], ["N", 0.5019, 0.3308, 0.5796], ["N", 0.6686, 0.6683, 0.5801], ["N", 0.8287, 0.9969, 0.5822], ["N", 0.6682, 0.1675, 0.582], ["N", 0.8345, 0.498, 0.5812], ["N", 0.0027, 0.8339, 0.5805], ["N", 0.0048, 0.3354, 0.5827], ["Ga", 0.1665, 0.6668, 0.5392], ["Ga", 0.3347, 0.001, 0.5405], ["Ga", 0.168, 0.1684, 0.5409], ["Ga", 0.332, 0.4997, 0.5399], ["Ga", 0.5005, 0.8343, 0.5401], ["Ga", 0.4999, 0.3318, 0.5391], ["Ga", 0.6652, 0.6681, 0.5387], ["Ga", 0.8317, 0.9996, 0.5409], ["Ga", 0.6668, 0.1658, 0.5407], ["Ga", 0.8334, 0.4972, 0.539], ["Ga", 0.0028, 0.8359, 0.5389], ["Ga", 0.0009, 0.3326, 0.541], ["N", 0.0, 0.5, 0.5262], ["N", 0.1667, 0.8333, 0.5262], ["N", 0.0, 0.0, 0.5262], ["N", 0.1667, 0.3333, 0.5262], ["N", 0.3333, 0.6667, 0.5262], ["N", 0.3333, 0.1667, 0.5262], ["N", 0.5, 0.5, 0.5262], ["N", 0.6667, 0.8333, 0.5262], ["N", 0.5, 0.0, 0.5262], ["N", 0.6667, 0.3333, 0.5262], ["N", 0.8333, 0.6667, 0.5262], ["N", 0.8333, 0.1667, 0.5262], ["Ga", 0.0, 0.5, 0.4847], ["Ga", 0.1667, 0.8333, 0.4847], ["Ga", 0.0, 0.0, 0.4847], ["Ga", 0.1667, 0.3333, 0.4847], ["Ga", 0.3333, 0.6667, 0.4847], ["Ga", 0.3333, 0.1667, 0.4847], ["Ga", 0.5, 0.5, 0.4847], ["Ga", 0.6667, 0.8333, 0.4847], ["Ga", 0.5, 0.0, 0.4847], ["Ga", 0.6667, 0.3333, 0.4847], ["Ga", 0.8333, 0.6667, 0.4847], ["Ga", 0.8333, 0.1667, 0.4847], ["N", 0.1667, 0.6667, 0.4711], ["N", 0.3333, 1.0, 0.4711], ["N", 0.1667, 0.1667, 0.4711], ["N", 0.3333, 0.5, 0.4711], ["N", 0.5, 0.8333, 0.4711], ["N", 0.5, 0.3333, 0.4711], ["N", 0.6667, 0.6667, 0.4711], ["N", 0.8333, 1.0, 0.4711], ["N", 0.6667, 0.1667, 0.4711], ["N", 0.8333, 0.5, 0.4711], ["N", 0.0, 0.8333, 0.4711], ["N", 1.0, 0.3333, 0.4711], ["Ga", 0.1667, 0.6667, 0.4296], ["Ga", 0.3333, 1.0, 0.4296], ["Ga", 0.1667, 0.1667, 0.4296], ["Ga", 0.3333, 0.5, 0.4296], ["Ga", 0.5, 0.8333, 0.4296], ["Ga", 0.5, 0.3333, 0.4296], ["Ga", 0.6667, 0.6667, 0.4296], ["Ga", 0.8333, 1.0, 0.4296], ["Ga", 0.6667, 0.1667, 0.4296], ["Ga", 0.8333, 0.5, 0.4296], ["Ga", 0.0, 0.8333, 0.4296], ["Ga", 1.0, 0.3333, 0.4296], ["N", 0.0, 0.5, 0.416], ["N", 0.1667, 0.8333, 0.416], ["N", 0.0, 0.0, 0.416], ["N", 0.1667, 0.3333, 0.416], ["N", 0.3333, 0.6667, 0.416], ["N", 0.3333, 0.1667, 0.416], ["N", 0.5, 0.5, 0.416], ["N", 0.6667, 0.8333, 0.416], ["N", 0.5, 0.0, 0.416], ["N", 0.6667, 0.3333, 0.416], ["N", 0.8333, 0.6667, 0.416], ["N", 0.8333, 0.1667, 0.416], ["Ga", 0.0, 0.5, 0.3746], ["Ga", 0.1667, 0.8333, 0.3746], ["Ga", 0.0, 0.0, 0.3746], ["Ga", 0.1667, 0.3333, 0.3746], ["Ga", 0.3333, 0.6667, 0.3746], ["Ga", 0.3333, 0.1667, 0.3746], ["Ga", 0.5, 0.5, 0.3746], ["Ga", 0.6667, 0.8333, 0.3746], ["Ga", 0.5, 0.0, 0.3746], ["Ga", 0.6667, 0.3333, 0.3746], ["Ga", 0.8333, 0.6667, 0.3746], ["Ga", 0.8333, 0.1667, 0.3746], ["N", 0.1667, 0.6667, 0.361], ["N", 0.3333, 1.0, 0.361], ["N", 0.1667, 0.1667, 0.361], ["N", 0.3333, 0.5, 0.361], ["N", 0.5, 0.8333, 0.361], ["N", 0.5, 0.3333, 0.361], ["N", 0.6667, 0.6667, 0.361], ["N", 0.8333, 1.0, 0.361], ["N", 0.6667, 0.1667, 0.361], ["N", 0.8333, 0.5, 0.361], ["N", 0.0, 0.8333, 0.361], ["N", 1.0, 0.3333, 0.361], ["H", 0.3333, 1.0, 0.3394], ["H", 0.1667, 0.1667, 0.3394], ["H", 0.3333, 0.5, 0.3394], ["H", 0.5, 0.8333, 0.3394], ["H", 0.6667, 0.6667, 0.3394], ["H", 0.6667, 0.1667, 0.3394], ["H", 0.8333, 0.5, 0.3394], ["H", 0.0, 0.8333, 0.3394], ["H", 1.0, 0.3333, 0.3394], ["Ga", 0.9789, 0.4783, 0.0033], ["Ga", 0.1528, 0.8166, 0.9974], ["Ga", 0.0023, 0.006, 0.9973], ["Ga", 0.166, 0.3362, 0.999], ["Ga", 0.3294, 0.667, 0.9996], ["Ga", 0.3457, 0.1656, 0.9984], ["Ga", 0.4994, 0.5105, 0.998], ["Ga", 0.6694, 0.8567, 0.0013], ["Ga", 0.517, 0.9977, 0.0015], ["Ga", 0.6766, 0.339, 0.0065], ["Ga", 0.827, 0.6676, 0.9988], ["Ga", 0.8277, 0.1811, 0.9978], ["N", 0.1538, 0.6533, 0.0128], ["N", 0.3353, 0.9893, 0.0104], ["N", 0.1767, 0.1695, 0.0111], ["N", 0.332, 0.5015, 0.0132], ["N", 0.4943, 0.827, 0.016], ["N", 0.5064, 0.3412, 0.0124], ["N", 0.666, 0.6799, 0.0121], ["N", 0.8418, 0.014, 0.013], ["N", 0.6645, 0.1694, 0.0163], ["N", 0.8328, 0.5094, 0.0165], ["N", 0.9977, 0.8355, 0.012], ["N", 0.0022, 0.3272, 0.016], ["Ga", 0.1653, 0.6651, 0.0544], ["Ga", 0.3331, 0.9975, 0.0536], ["Ga", 0.1675, 0.1672, 0.0535], ["Ga", 0.3327, 0.5001, 0.0544], ["Ga", 0.4991, 0.8316, 0.0562], ["Ga", 0.4995, 0.3348, 0.0548], ["Ga", 0.6665, 0.6686, 0.054], ["Ga", 0.8357, 0.0027, 0.0544], ["Ga", 0.6672, 0.166, 0.0568], ["Ga", 0.8346, 0.5029, 0.0569], ["Ga", 0.9996, 0.834, 0.0538], ["Ga", 0.0006, 0.3315, 0.0559], ["N", 0.0, 0.5, 0.0686], ["N", 0.1667, 0.8333, 0.0686], ["N", 0.0, 0.0, 0.0686], ["N", 0.1667, 0.3333, 0.0686], ["N", 0.3333, 0.6667, 0.0686], ["N", 0.3333, 0.1667, 0.0686], ["N", 0.5, 0.5, 0.0686], ["N", 0.6667, 0.8333, 0.0686], ["N", 0.5, 0.0, 0.0686], ["N", 0.6667, 0.3333, 0.0686], ["N", 0.8333, 0.6667, 0.0686], ["N", 0.8333, 0.1667, 0.0686], ["Ga", 0.0, 0.5, 0.1101], ["Ga", 0.1667, 0.8333, 0.1101], ["Ga", 0.0, 0.0, 0.1101], ["Ga", 0.1667, 0.3333, 0.1101], ["Ga", 0.3333, 0.6667, 0.1101], ["Ga", 0.3333, 0.1667, 0.1101], ["Ga", 0.5, 0.5, 0.1101], ["Ga", 0.6667, 0.8333, 0.1101], ["Ga", 0.5, 0.0, 0.1101], ["Ga", 0.6667, 0.3333, 0.1101], ["Ga", 0.8333, 0.6667, 0.1101], ["Ga", 0.8333, 0.1667, 0.1101], ["N", 0.1667, 0.6667, 0.1237], ["N", 0.3333, 1.0, 0.1237], ["N", 0.1667, 0.1667, 0.1237], ["N", 0.3333, 0.5, 0.1237], ["N", 0.5, 0.8333, 0.1237], ["N", 0.5, 0.3333, 0.1237], ["N", 0.6667, 0.6667, 0.1237], ["N", 0.8333, 1.0, 0.1237], ["N", 0.6667, 0.1667, 0.1237], ["N", 0.8333, 0.5, 0.1237], ["N", 0.0, 0.8333, 0.1237], ["N", 1.0, 0.3333, 0.1237], ["Ga", 0.1667, 0.6667, 0.1652], ["Ga", 0.3333, 1.0, 0.1652], ["Ga", 0.1667, 0.1667, 0.1652], ["Ga", 0.3333, 0.5, 0.1652], ["Ga", 0.5, 0.8333, 0.1652], ["Ga", 0.5, 0.3333, 0.1652], ["Ga", 0.6667, 0.6667, 0.1652], ["Ga", 0.8333, 1.0, 0.1652], ["Ga", 0.6667, 0.1667, 0.1652], ["Ga", 0.8333, 0.5, 0.1652], ["Ga", 0.0, 0.8333, 0.1652], ["Ga", 1.0, 0.3333, 0.1652], ["N", 0.0, 0.5, 0.1787], ["N", 0.1667, 0.8333, 0.1787], ["N", 0.0, 0.0, 0.1787], ["N", 0.1667, 0.3333, 0.1787], ["N", 0.3333, 0.6667, 0.1787], ["N", 0.3333, 0.1667, 0.1787], ["N", 0.5, 0.5, 0.1787], ["N", 0.6667, 0.8333, 0.1787], ["N", 0.5, 0.0, 0.1787], ["N", 0.6667, 0.3333, 0.1787], ["N", 0.8333, 0.6667, 0.1787], ["N", 0.8333, 0.1667, 0.1787], ["Ga", 0.0, 0.5, 0.2202], ["Ga", 0.1667, 0.8333, 0.2202], ["Ga", 0.0, 0.0, 0.2202], ["Ga", 0.1667, 0.3333, 0.2202], ["Ga", 0.3333, 0.6667, 0.2202], ["Ga", 0.3333, 0.1667, 0.2202], ["Ga", 0.5, 0.5, 0.2202], ["Ga", 0.6667, 0.8333, 0.2202], ["Ga", 0.5, 0.0, 0.2202], ["Ga", 0.6667, 0.3333, 0.2202], ["Ga", 0.8333, 0.6667, 0.2202], ["Ga", 0.8333, 0.1667, 0.2202], ["N", 0.1667, 0.6667, 0.2338], ["N", 0.3333, 1.0, 0.2338], ["N", 0.1667, 0.1667, 0.2338], ["N", 0.3333, 0.5, 0.2338], ["N", 0.5, 0.8333, 0.2338], ["N", 0.5, 0.3333, 0.2338], ["N", 0.6667, 0.6667, 0.2338], ["N", 0.8333, 1.0, 0.2338], ["N", 0.6667, 0.1667, 0.2338], ["N", 0.8333, 0.5, 0.2338], ["N", 0.0, 0.8333, 0.2338], ["N", 1.0, 0.3333, 0.2338], ["H", 0.3333, 1.0, 0.2554], ["H", 0.1667, 0.1667, 0.2554], ["H", 0.3333, 0.5, 0.2554], ["H", 0.5, 0.8333, 0.2554], ["H", 0.6667, 0.6667, 0.2554], ["H", 0.6667, 0.1667, 0.2554], ["H", 0.8333, 0.5, 0.2554], ["H", 0.0, 0.8333, 0.2554], ["H", 1.0, 0.3333, 0.2554], ["O", 0.3923, 0.1287, 0.7208], ["O", 0.6524, 0.9957, 0.9732], ["La", 0.6008, 0.9179, 0.7961], ["La", 0.0069, 0.2593, 0.7354], ["O", 0.9406, 0.9975, 0.7478], ["La", 0.1771, 0.5158, 0.7966], ["O", 0.7471, 0.8486, 0.9203], ["O", 0.576, 0.7618, 0.7578], ["O", 0.1239, 0.5061, 0.7477], ["O", 0.841, 0.9103, 0.6825], ["O", 0.7205, 0.8021, 0.8156], ["Si", 0.5182, 0.3475, 0.6455], ["O", 0.356, 0.7419, 0.7951], ["O", 0.998, 0.9796, 0.6322], ["La", 0.6169, 0.1907, 0.7341], ["O", 0.8566, 0.3472, 0.9736], ["O", 0.5062, 0.3773, 0.6782], ["O", 0.5497, 0.8766, 0.8456], ["O", 0.5192, 0.4802, 0.6294], ["O", 0.153, 0.9846, 0.6806], ["La", 0.3523, 0.708, 0.7322], ["La", 0.9392, 0.8032, 0.9297], ["O", 0.5833, 0.3664, 0.766], ["La", 0.9411, 0.9163, 0.7953], ["La", 0.3455, 0.9414, 0.9383], ["O", 0.479, 0.8975, 0.9083], ["O", 0.8304, 0.3851, 0.7197], ["O", 0.1727, 0.6761, 0.6796], ["La", 0.9075, 0.6004, 0.8481], ["O", 0.3983, 0.2171, 0.8359], ["La", 0.2182, 0.21, 0.9328], ["O", 0.6608, 0.2242, 0.9142], ["O", 0.2925, 0.6599, 0.6314], ["O", 0.5229, 0.6491, 0.8802], ["O", 0.2069, 0.3583, 0.6368], ["La", 0.4166, 0.5752, 0.6592], ["La", 0.6196, 0.2861, 0.8095], ["O", 0.4882, 0.8878, 0.7005], ["O", 0.7787, 0.0648, 0.8801], ["O", 0.3098, 0.9053, 0.8563], ["La", 0.0786, 0.1581, 0.6662], ["O", 0.5025, 0.9875, 0.635], ["La", 0.597, 0.5886, 0.7875], ["La", 0.2659, 0.8968, 0.7996], ["O", 0.9949, 0.0149, 0.9583], ["O", 0.781, 0.151, 0.7654], ["La", 0.1462, 0.9799, 0.7311], ["Si", 0.8652, 0.2421, 0.7934], ["La", 0.4934, 0.6935, 0.928], ["La", 0.558, 0.0562, 0.8695], ["La", 0.7327, 0.84, 0.8655], ["O", 0.7647, 0.3289, 0.8631], ["La", 0.6823, 0.9823, 0.6656], ["La", 0.8411, 0.3472, 0.6709], ["La", 0.9594, 0.7996, 0.6646], ["O", 0.1246, 0.7797, 0.9588], ["La", 0.6099, 0.3976, 0.9401], ["O", 0.4895, 0.5087, 0.9595], ["La", 0.9877, 0.2466, 0.8594], ["O", 0.6301, 0.1672, 0.6846], ["O", 0.9258, 0.2115, 0.6903], ["O", 0.3354, 0.7028, 0.9617], ["O", 0.0124, 0.5369, 0.634], ["O", 0.3455, 0.4338, 0.7725], ["O", 0.3846, 0.1978, 0.6346], ["O", 0.4229, 0.5697, 0.7061], ["O", 0.1645, 0.8101, 0.6334], ["O", 0.9346, 0.3427, 0.9053], ["O", 0.8141, 0.6967, 0.7673], ["La", 0.0987, 0.5171, 0.9386], ["O", 0.4362, 0.3429, 0.9081], ["O", 0.0936, 0.5617, 0.8413], ["O", 0.193, 0.9853, 0.9143], ["O", 0.282, 0.4361, 0.8378], ["O", 0.0439, 0.0863, 0.8366], ["O", 0.8156, 0.5021, 0.9066], ["O", 0.3939, 0.17, 0.9605], ["O", 0.6623, 0.5056, 0.8308], ["O", 0.0548, 0.1624, 0.899], ["O", 0.1737, 0.7952, 0.7532], ["Si", 0.1625, 0.6685, 0.6461], ["O", 0.8806, 0.3977, 0.7928], ["La", 0.4086, 0.3618, 0.7264], ["La", 0.1489, 0.9815, 0.8645], ["O", 0.7981, 0.6208, 0.9614], ["O", 0.0219, 0.2598, 0.7931], ["O", 0.7789, 0.1554, 0.8212], ["O", 0.1406, 0.3491, 0.9606], ["La", 0.4662, 0.4278, 0.8629], ["La", 0.7641, 0.8077, 0.7267], ["La", 0.2461, 0.2466, 0.8045], ["O", 0.1794, 0.2258, 0.715], ["O", 0.9291, 0.7373, 0.7115], ["O", 0.1874, 0.0452, 0.7808], ["O", 0.6132, 0.7793, 0.6345], ["La", 0.3255, 0.6894, 0.8611], ["O", 0.93, 0.7887, 0.8791], ["Si", 0.7937, 0.3501, 0.8971], ["O", 0.8406, 0.1751, 0.6354], ["La", 0.3839, 0.012, 0.6737], ["La", 0.947, 0.5894, 0.746], ["La", 0.8283, 0.0835, 0.9272], ["O", 0.5004, 0.0624, 0.7915], ["O", 0.0393, 0.8097, 0.8229], ["O", 0.2564, 0.5875, 0.9062], ["O", 0.6638, 0.3555, 0.6342]]}, "definitions": "The barrier for holes is the channel's valence edge less the insulator's, and that for electrons is the insulator's conduction edge less the channel's. By our own rule, the glass's valence edge passes over one filled level for every 20 anions, which in oxides usually puts it 0.2 to 0.7 eV under the highest, and with nitrogen can put it further. Its conduction edge passes over up to as many empty levels that are spread over fewer than ten atoms.", "run_times": ["r²SCAN and HSE06 on the channel's crystal (4 atoms): 11 s on 16 vCPUs (Intel Xeon).", "melt, quench and vibrations of the glass with PET-MAD, 6 runs (97 atoms): 786 to 857 s each on 4 vCPUs (Intel Xeon).", "r²SCAN relaxation of the glass in the DFT code, 6 runs (97 atoms): 129 to 767 s each on 16 vCPUs (AMD EPYC, Intel Xeon).", "levels of the glass in the DFT code, once with HSE06 and twice with dielectric-dependent PBE0, 6 runs (97 atoms): 252 to 488 s each on 16 vCPUs (AMD EPYC, Intel Xeon).", "melt and quench of the insulator on the channel with PET-MAD, 10 runs (274 atoms): 619 to 1,466 s each on 16 vCPUs (AMD EPYC, Intel Xeon).", "r²SCAN relaxation of the stack in the DFT code, 10 runs (364 atoms): 584 to 950 s each on 16 vCPUs (AMD EPYC, Intel Xeon)."]}